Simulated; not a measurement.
{"formula": "SrNi2(PO4)2·2H2O", "space_group": "C2/m", "property": "phonon spectrum", "method": {"name": "harmonic phonons by finite displacements in r²SCAN+U", "program": "Our DFT code for the forces and phonopy 4.13 for the interpolation, with our own scripts for the force constants and sums", "known_error": "In our tests of r²SCAN, 11 of 136 crystals with a measured structure had an imaginary mode, and in 7 crystals whose lowest mode was at 20i to 73i cm⁻¹, VASP's lay within 9 cm⁻¹ of it."}, "notes": ["The force constants are from frozen waves at 6 distinct wavevectors, on a superlattice that is at least 10 Å across.", "The LO–TO splitting is from Born charges and ε∞ found by perturbation theory in our DFT code with PBEsol+U, on the crystal as relaxed in PBEsol+U, with a U of 6.2 eV on Ni, so the longitudinal modes and the highest frequency are less sure than the rest.", "The optical frequencies at Γ are without the shift of the longitudinal modes.", "The zone's boundary is listed only where a wave doubles the cell.", "The dispersion's lines are in the reciprocal axes of the conventional cell, and run from Γ up to the wave that doubles the primitive cell. A point with * is interpolated, which is least sure for the lowest branches, and can make a real mode imaginary. At ζ = 0 the longitudinal modes have their shift for that direction.", "A negative frequency is an imaginary one.", "Wavevectors q are in the reciprocal axes of the conventional cell.", "The remaining notes are on the crystal's structure and ground state.", "In our tests on oxides of divalent Mn or Ni, the gap in r²SCAN with a U was mostly too narrow, by up to 1.8 eV.", "r²SCAN+U can choose the wrong magnetic order, or give one to a crystal that really has none."], "caution": "Some of these results are doubtful; see the notes after them.", "values": {"has_imaginary_modes": true, "most_imaginary_frequency_cm-1": -364, "most_imaginary_at": "q = (1, 0, 1/2)", "highest_frequency_cm-1": 3714, "optical_frequencies_at_gamma_cm-1": [-318, -172, 72, 124, 147, 151, 151, 170, 196, 204, 220, 235, 236, 240, 261, 265, 276, 285, 285, 314, 316, 341, 415, 415, 454, 457, 465, 493, 497, 498, 548, 562, 585, 598, 610, 611, 726, 841, 916, 929, 954, 959, 1012, 1016, 1068, 1070, 1072, 1072, 1626, 1729, 2485, 2525, 3686, 3704], "highest_longitudinal_frequency_at_gamma_cm-1": 3714, "frequencies_at_zone_boundary_cm-1": {"q = (1, 0, 1/2)": [-364, -168, 80, 97, 110, 141, 149, 152, 159, 174, 183, 195, 208, 224, 225, 234, 238, 251, 266, 284, 285, 294, 322, 332, 354, 436, 437, 441, 445, 462, 479, 494, 523, 565, 571, 583, 591, 597, 600, 713, 846, 924, 926, 973, 984, 1004, 1040, 1058, 1073, 1092, 1093, 1639, 1738, 2506, 2511, 3686, 3714], "q = (1, 0, 0)": [-364, -165, 85, 101, 110, 113, 131, 159, 165, 169, 188, 195, 228, 229, 234, 238, 240, 249, 267, 270, 279, 297, 315, 336, 342, 423, 438, 442, 462, 476, 476, 501, 503, 551, 582, 587, 588, 600, 605, 703, 843, 917, 925, 980, 981, 1001, 1008, 1083, 1088, 1092, 1096, 1655, 1729, 2507, 2517, 3687, 3712], "q = (0, 0, 1/2)": [-320, -159, 83, 85, 86, 97, 99, 119, 144, 164, 165, 197, 201, 214, 244, 245, 246, 252, 274, 282, 284, 286, 318, 335, 342, 416, 437, 449, 458, 459, 467, 498, 517, 555, 566, 591, 596, 602, 615, 723, 858, 928, 937, 953, 961, 1013, 1014, 1062, 1071, 1071, 1165, 1646, 1738, 2528, 2621, 3686, 3704], "q = (1/2, 1/2, 0)": [-302, -99, 56, 95, 97, 121, 122, 143, 172, 178, 182, 203, 212, 225, 234, 237, 239, 249, 274, 283, 294, 294, 306, 317, 341, 420, 433, 444, 464, 470, 490, 514, 535, 551, 566, 585, 596, 601, 605, 718, 842, 921, 928, 959, 968, 1007, 1024, 1061, 1082, 1091, 1118, 1633, 1734, 2501, 2513, 3685, 3708], "q = (1/2, 1/2, 1/2)": [-297, -108, 82, 97, 115, 125, 127, 158, 159, 179, 181, 189, 210, 221, 225, 232, 256, 257, 273, 278, 287, 290, 310, 336, 339, 417, 429, 444, 455, 484, 487, 496, 522, 564, 571, 586, 593, 599, 604, 720, 842, 918, 929, 960, 968, 1022, 1035, 1065, 1083, 1092, 1098, 1645, 1728, 2510, 2525, 3685, 3707]}, "dispersion_cm-1": {"(ζ, 0, 0)": {"ζ = 0": [-318, -172, 0, 0, 0, 72, 136, 147, 151, 151, 170, 196, 204, 221, 235, 236, 240, 261, 275, 276, 285, 309, 314, 335, 341, 415, 415, 454, 457, 468, 497, 498, 500, 549, 562, 594, 598, 610, 611, 741, 841, 918, 929, 959, 982, 1012, 1016, 1068, 1070, 1072, 1136, 1626, 1729, 2512, 2525, 3686, 3712], "ζ = 1/2*": [-348, -157, 71, 72, 100, 105, 130, 138, 150, 169, 171, 195, 203, 224, 226, 234, 248, 260, 274, 276, 293, 306, 314, 330, 339, 417, 426, 442, 462, 473, 491, 499, 509, 551, 564, 589, 591, 603, 608, 721, 844, 918, 934, 966, 991, 995, 1013, 1063, 1078, 1088, 1123, 1633, 1734, 2507, 2520, 3687, 3712], "ζ = 1": [-364, -165, 85, 101, 110, 113, 131, 159, 165, 169, 188, 195, 228, 229, 234, 238, 240, 249, 267, 270, 279, 297, 315, 336, 342, 423, 438, 442, 462, 476, 476, 501, 503, 551, 582, 587, 588, 600, 605, 703, 843, 917, 925, 980, 981, 1001, 1008, 1083, 1088, 1092, 1096, 1655, 1729, 2507, 2517, 3687, 3712]}, "(0, ζ, 0)": {"ζ = 0": [-318, -105, 0, 0, 0, 87, 124, 149, 151, 151, 170, 196, 212, 220, 236, 240, 252, 261, 265, 285, 285, 289, 314, 316, 365, 415, 415, 454, 461, 465, 493, 498, 548, 562, 585, 592, 598, 610, 611, 726, 841, 916, 929, 954, 959, 1016, 1053, 1068, 1070, 1072, 1115, 1626, 1729, 2485, 2525, 3686, 3704], "ζ = 1/2*": [-300, -88, 82, 90, 100, 128, 134, 145, 152, 166, 179, 200, 210, 224, 234, 237, 238, 258, 270, 283, 290, 293, 308, 322, 342, 431, 434, 435, 468, 470, 494, 497, 546, 547, 575, 577, 595, 596, 623, 710, 840, 921, 923, 961, 968, 1014, 1031, 1072, 1077, 1087, 1108, 1640, 1730, 2498, 2518, 3685, 3706], "ζ = 1": [-364, -165, 85, 101, 110, 113, 131, 159, 165, 169, 188, 195, 228, 229, 234, 238, 240, 249, 267, 270, 279, 297, 315, 336, 342, 423, 438, 442, 462, 476, 476, 501, 503, 551, 582, 587, 588, 600, 605, 703, 843, 917, 925, 980, 981, 1001, 1008, 1083, 1088, 1092, 1096, 1655, 1729, 2507, 2517, 3687, 3712]}, "(0, 0, ζ)": {"ζ = 0": [-318, -172, 0, 0, 0, 72, 126, 147, 151, 157, 170, 196, 204, 221, 235, 236, 252, 261, 265, 276, 285, 309, 314, 341, 349, 415, 415, 454, 457, 466, 497, 497, 498, 556, 562, 591, 598, 610, 611, 726, 841, 929, 935, 955, 959, 1012, 1016, 1068, 1070, 1072, 1161, 1664, 1729, 2525, 2638, 3686, 3704], "ζ = 1/4*": [-319, -165, 46, 49, 79, 84, 119, 129, 134, 168, 171, 196, 210, 210, 236, 238, 255, 255, 271, 280, 285, 297, 326, 332, 341, 416, 425, 451, 458, 463, 480, 497, 511, 555, 564, 593, 594, 607, 613, 724, 849, 928, 937, 953, 960, 1012, 1015, 1066, 1069, 1072, 1163, 1654, 1734, 2526, 2630, 3686, 3704], "ζ = 1/2": [-320, -159, 83, 85, 86, 97, 99, 119, 144, 164, 165, 197, 201, 214, 244, 245, 246, 252, 274, 282, 284, 286, 318, 335, 342, 416, 437, 449, 458, 459, 467, 498, 517, 555, 566, 591, 596, 602, 615, 723, 858, 928, 937, 953, 961, 1013, 1014, 1062, 1071, 1071, 1165, 1646, 1738, 2528, 2621, 3686, 3704]}}, "density_of_states": {"bin_width_cm-1": 200, "percent_of_modes": [17, 23, 22, 4, 9, 10, 0, 0, 4, 0, 0, 0, 3, 0, 0, 0, 0, 0, 4], "percent_imaginary": 3.5}, "mean_frequency_cm-1": null, "zero_point_energy_meV_per_atom": null, "vibrational_entropy_J_per_K_mol_atoms": null, "isochoric_heat_capacity_J_per_K_mol_atoms": null}, "structure": {"cell": {"a": 8.923, "b": 6.009, "c": 7.401, "beta": 114.22}, "sites": [["Sr", "2a", 0, 0, 0], ["Ni", "4f", 0.25, 0.25, 0.5], ["H", "4i", 0.0753, 0, 0.6351], ["H", "4i", 0.2544, 0, 0.7907], ["P", "4i", 0.4127, 0, 0.2227], ["O", "4i", 0.1852, 0, 0.6393], ["O", "4i", 0.2969, 0, 0.0036], ["O", "4i", 0.2978, 0, 0.3367], ["O", "8j", 0.0203, 0.2879, 0.2747]], "relaxed_in": "r²SCAN+U (U = 2.4 eV on Ni)", "starting_structure": "a measured one from the Crystallography Open Database"}, "ground_state": {"method": "r²SCAN+U", "program": "our DFT code", "energy_above_hull_meV_per_atom": 0, "magnetic_order": "antiferromagnetic"}, "notes_on_the_results": {"notes": ["There are imaginary modes at 6 of the 6 wavevectors that were calculated. The lowest calculated mode is 364i cm⁻¹ at q = (1, 0, 1/2). It has 81% of its kinetic energy on H and 16% on O, and moves the atoms mostly along b. H moves furthest. So the crystal would distort at 0 K, unless zero-point motion prevents it. Heat can make such a structure stable, which harmonic phonons can't show.", "The sums over the modes don't count as values, since they need every mode to be real. With every imaginary mode, which is 3.5% of all, taken as a real one of the same size, the sums over the zone give a mean frequency of 704 cm⁻¹, a zero-point energy of 130.8 meV per atom, and at 298 K an entropy of 14.4 and a heat capacity of 14.8 J/(K·mol of atoms). The lowest gap in the spectrum runs from 365 to 412 cm⁻¹.", "The forces are those of its calculated antiferromagnetic order at 0 K."]}, "run_times": {"this_property": ["Our DFT code, r²SCAN+U single point, 158 runs (spin-polarised): from 15 s (38 atoms, 36 k-points) to 40 s (76 atoms, 18 k-points) on 16 vCPUs (AMD EPYC), summing to 73 min.", "Our DFT code, PBEsol+U single point, 2 runs (38 atoms, spin-polarised): 18 s (30 k-points) and 54 s (120 k-points) on 4 vCPUs.", "Our DFT code, PBEsol+U relaxation (38 atoms, 30 k-points, spin-polarised, 8 steps): 45 s on 4 vCPUs (AMD EPYC 9R45).", "Our DFT code, PBEsol+U single point with band energies, 2 runs (38 atoms, 120 k-points, spin-polarised): 79 s (bands at 21 k-points) and 3.6 min (bands at 70 k-points) on 4 vCPUs (Intel Xeon).", "Our DFT code, PBEsol+U DFPT permittivity and Born charges with their ground state (38 atoms, 30 k-points, spin-polarised): 4.4 min on 16 vCPUs (Intel Xeon).", "phonopy, phonon spectrum and thermal properties from given force constants (19 atoms): 8 s on 4 vCPUs (AMD EPYC).", "phonopy, phonon density of states from given force constants (19 atoms): 4 s on 4 vCPUs (AMD EPYC).", "phonopy, phonon dispersion from given force constants (19 atoms): 2 s on 4 vCPUs (AMD EPYC).", "Together these used 21 vCPU-hours."]}}